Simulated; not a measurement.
{"formula": "CuRh2S4", "space_group": "Fd-3m", "property": "sound speeds, the Debye temperature, and rough estimates of the thermal conductivity", "method": {"name": "Christoffel's equation for sound, starting from the crystal as relaxed in r²SCAN", "program": "dft", "run_in": "r²SCAN", "by_quantity": ["Debye temperature, longitudinal speed of sound, transverse speed of sound: r²SCAN, from the elastic constants"], "in_general": "The elastic constants, from strained cells in the ground state's own method, give the speeds and the Debye temperature. Cahill's model gives the conductivity of a glass, and Slack's formula a rough one for the crystal, with no scattering calculated and the anharmonicity guessed from Poisson's ratio. In our test on 51 measured crystals, with r²SCAN's elastic constants, Slack's was typically off by a factor of 2.6, either way. The ground state's own program gives the stresses. Our own scripts fit the elastic constants to them, and apply the published formulas."}, "structure": {"origin_choice": 2, "cell": {"a": 9.804}, "sites": [["Cu", "8a", 0.125, 0.125, 0.125], ["Rh", "16d", 0.5, 0.5, 0.5], ["S", "32e", 0.2588, 0.2588, 0.2588]], "relaxed_in": "r²SCAN", "starting_structure": "a measured one from the Crystallography Open Database"}, "values": {"longitudinal_sound_speed_of_a_polycrystal_in_km/s": 5.49, "shear_sound_speed_of_a_polycrystal_in_km/s": 2.55, "Debye_mean_of_the_sound_speeds_in_km/s": 2.86, "highest_sound_speed_in_any_direction_in_km/s": 5.67, "lowest_sound_speed_in_any_direction_in_km/s": 2.37, "acoustic_impedance_of_a_polycrystal_in_MRayl": 30.7, "Debye_temperature_from_the_elastic_constants_in_K": 332, "least_lattice_thermal_conductivity_at_300_K_by_Cahill's_model_in_W/(m_K)": 0.8, "lattice_thermal_conductivity_at_300_K_by_Slack's_formula_in_W/(m_K)": null}, "notes_on_the_results": {"notes": ["Sound, from the elastic constants by the DFT code's r²SCAN: in a polycrystal 5.49 km/s lengthwise and 2.55 in shear, from a bulk modulus of 120 GPa, a shear modulus of 36.3 GPa and a density of 5.60 g/cm³. Its acoustic impedance is 30.7 MRayl.", "The three waves' speeds in km/s are 5.67, 2.37 and 2.37 along a. Over all directions they range from 2.37 to 5.67.", "Debye temperature: 332 K, from a mean speed of 2.86 km/s, which is over the single crystal's directions and weights the slowest waves most.", "Cahill's model gives 0.80 W/(m K) at 300 K for the conductivity that its lattice would have as a glass, which is roughly the least that it could have.", "In r²SCAN it is a metal, whose electrons carry and scatter heat, so Slack's estimate is left out."]}, "run_times": {"this_calculation": ["r²SCAN relaxation in a fixed cell for the elastic constants, 2 runs (14 atoms, 10×10×10 k-mesh): 1.9 min (7 steps) and 3.0 min (4 steps) on 16 vCPUs."]}}